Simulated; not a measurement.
{"fragment": "CCHC", "formula": "C3H", "covered_by": "O*, 6 in the cell, or 5.8 a nm²", "face": "Ir(111)", "about": "Part of a network of reactions for the thermal atomic layer deposition of Ir on itself. The slab was cut from the crystal at rev-vdW-DF2's lattice (a = 3.859 Å), and is 11.1 Å thick, with its lowest 67% of atoms held. In rev-vdW-DF2's tests of this slab with Cl, CO and an adatom, a finer k-mesh than the energies' moved an energy of adsorption by up to 0.02 eV (1.0%), a wider cell (where the site was the same) by 0.05 eV (2.3%), and more held layers by 0.06 eV (2.9%), where the percentages are of those energies' mean size.", "method": "Plane-wave PAW DFT in our DFT code. rev-vdW-DF2 made the structures and vibrations, from starts that learned potentials proposed, and r²SCAN+rVV10, optB88-vdW and RPBE are single points on those structures. optB88-vdW is close kin to rev-vdW-DF2, so their agreement shows little. RPBE has no dispersion, so it binds large fragments too weakly, to the slab and to each other. A star marks what is adsorbed. Energies are electronic, with no zero-point energy unless they say so. PET-MAD ran with D3 dispersion. The slab is Ir96, with its lowest 64 atoms held, in a cell of 1.03 nm² by 27.5 Å, with a dipole correction. Its k-mesh is 2×2 shifted for structures and 3×3 shifted for energies, which are extrapolated from a Gaussian smearing of 0.2 eV. Each energy had a search for lower electronic states. rev-vdW-DF2's also tested for a magnet, and the other methods have spin only where it found one. In a bond or a structure the slab's atoms are marked (s) and the layer's (l), and z is from the slab's highest atom under the layer alone. Atoms count as bonded within 1.22 times the sum of their covalent radii plus 0.1 Å, and hollows of different stacking aren't told apart. Wavenumbers are with the slab held still, so by the reduced mass the stretch of a bond to one of its atoms is too low, by up to about half where that atom is much the lighter. The layer is held still too, so the stretch of a heavy atom's bond to one of its light atoms can be several times too low. The layer's copies are spectators, and whatever the equation names is added to them. Every structure has that same count, which stay whole on the slab but are arranged anew, and its energy is taken against the layer alone, as its own search arranged it, which needn't be the lowest way. What is added can squeeze the spectators into the rest of a small cell, which can cost more than on a wide face at this coverage. Only a metal atom that is added, bare or in a complex, may bond to spectators, and not if one of its ligands is their like. Any other bond to one counts as another species, and so as another step. Whether such a layer would form, or last at a process's temperature, isn't tested here.", "the_layer_alone_in_rev-vdW-DF2": {"copies_by_their_bonds": {"O to 3 Ir": 6}}, "known_errors": ["Against 9 binding energies of H, O and small molecules on Ru, Rh and Ir, derived from measurements, the mean absolute error was 0.33 eV (29% of the mean size) in rev-vdW-DF2, 0.49 (43%) in r²SCAN+rVV10, 0.33 (29%) in optB88-vdW and 0.29 (25%) in RPBE. In rev-vdW-DF2, all of them were too strong. RPBE's error is mostly that of NH₃ and two alkanes, which it binds too weakly or not at all. In rev-vdW-DF2, 7 differences between them of over 0.2 eV (0.61 on average) were 25% off, and 100% had the right sign. So rev-vdW-DF2 missed our pass mark (0.2 eV and 25%, with differences under 50% off and 85% right in sign). Trends between faces are barely tested. No measured case had a halogen, a precursor or a large ligand, or was on Mo or a compound.", "That check is of clean faces. Among spectators only two values were checked, water's binding among O on Ru and CO's barrier to burning among O on Rh (with 0.44 of a layer, against the measured 0.5), and the mean absolute error was 0.18 eV (20% of the mean size) in rev-vdW-DF2, 0.33 (37%) in r²SCAN+rVV10, 0.18 (21%) in optB88-vdW and 0.27 (30%) in RPBE. These are too few for a pass.", "A lower arrangement may exist. A fragment that is no step's reactant has seldom had such a start.", "Of 161 random states and tops on covered faces, a search twice as long from another seed found one lower by over 0.1 eV for 29 (18%), by 1.12 eV at most, and only a higher one for 25. It found one for 1 of the 2 that had none.", "In 14 random cases with no spin in the narrower cells, VASP's r²SCAN+rVV10 gave the saddles' heights over their two ends within 0.008 eV of this program's on average (1.0% of their mean size), and 0.04 eV at worst."], "search": "The learned potential PET-MAD relaxed 72 starts, and then 64 changes to the lowest. Some were set aside, as it broke up (8 starts); a spectator rose out of contact with the slab (8 starts); it bonded to a spectator (2 starts). Another learned potential relaxed the lowest again. DFT relaxed 4 of the proposed structures.", "reaction": "3 CH4(g) → CCHC* + 5.5 H2(g)", "its_energy_eV": {"covered": {"rev-vdW-DF2": 4.49, "r²SCAN+rVV10": 4.73, "optB88-vdW": 4.67, "RPBE": 5.6, "range": "1.11 eV, 23% of their mean size (0.24 eV without RPBE)", "signs": "agree"}, "clean": {"rev-vdW-DF2": 3.79, "r²SCAN+rVV10": 4.07, "optB88-vdW": 3.97, "RPBE": 4.81}}, "rise_from_the_clean_face_eV": {"rev-vdW-DF2": 0.7, "r²SCAN+rVV10": 0.66, "optB88-vdW": 0.69, "RPBE": 0.78, "range": "0.12 eV, 17% of their mean size (0.04 eV without RPBE)", "signs": "agree"}, "in_rev-vdW-DF2": {"bonded": "C to 3 Ir (×2); C to 1 Ir", "bonded_on_the_clean_face": "C to 3 Ir (×2); C to 1 Ir", "bonds_to_the_slab_Å": {"C1–Ir(s)": [1.96, 2.09, 2.12], "C2–Ir(s)": [2.14], "C4–Ir(s)": [1.97, 2.1, 2.12]}, "own_bonds_Å": {"C1–C2": 1.46, "C2–H3": 1.09, "C2–C4": 1.46}, "bader_charge_e": -0.6, "bader_charges_e": {"C1": -0.34, "C2": -0.03, "H3": 0.11, "C4": -0.34}, "work_function_eV": {"the_layer_alone": 6.13, "with_it": 5.71}, "wavenumbers_cm-1": "341 351 452 507 540 564 667 842 1048 1120 1178 3076", "to_the_nearest_spectators_Å": ["C4–O(l) 2.90", "C1–O(l) 2.90", "C2–O(l) 4.61"], "structure_Å": "C1 0.00 0.00 1.25; C2 0.18 -1.28 1.92; H3 -0.46 -1.65 2.73; C4 1.20 -2.08 1.25; Ir(s) 1.17 0.86 -0.07; Ir(s) -0.32 -1.57 -0.14; Ir(s) -1.58 0.77 0.11; Ir(s) 2.54 -1.50 -0.07; Ir(s) 1.09 -3.84 0.11; O(l) 2.59 -4.63 1.24; O(l) -1.51 2.48 1.24; O(l) -4.26 -2.27 1.22"}, "run_times": ["a search for a fragment's layers with the learned potential PET-MAD (114 atoms): 1,346 s on 16 vCPUs (AMD EPYC).", "anneals by molecular dynamics, and relaxations with a learned potential, and not DFT (102 atoms): 136 s on one shared H100.", "relaxations with a learned potential, and not DFT, 2 runs (102 to 106 atoms): 1 to 3 s each on one shared H100.", "rev-vdW-DF2 relaxation of a slab in our DFT code, 9 runs (102 to 106 atoms): 75 to 494 s each on 16 vCPUs (AMD EPYC, Intel Xeon).", "rev-vdW-DF2 single point on a slab in our DFT code, with a search for lower electronic states, 3 runs (102 to 106 atoms): 43 to 742 s each on 16 vCPUs (AMD EPYC, Intel Xeon).", "a search for a fragment's poses with the learned potential PET-MAD (100 atoms): 433 s on 16 vCPUs (AMD EPYC).", "a search for a fragment's poses among spectators with the learned potential PET-MAD (106 atoms): 595 s on 16 vCPUs (Intel Xeon).", "r²SCAN+rVV10 single point on a slab in our DFT code, with a search for lower electronic states, 2 runs (102 to 106 atoms): 228 to 322 s each on 16 vCPUs (AMD EPYC).", "optB88-vdW single point on a slab in our DFT code, with a search for lower electronic states, 2 runs (102 to 106 atoms): 60 to 162 s each on 16 vCPUs (AMD EPYC, Intel Xeon).", "RPBE single point on a slab in our DFT code, with a search for lower electronic states, 2 runs (102 to 106 atoms): 61 to 131 s each on 16 vCPUs (AMD EPYC, Intel Xeon).", "rev-vdW-DF2 force constants of an adsorbate by finite differences in our DFT code (106 atoms): 734 s on 16 vCPUs (AMD EPYC)."]}